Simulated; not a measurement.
{"formula": "ErAuSn", "space_group": "F-43m", "property": "lattice thermal conductivity", "of": {"temperature_K": 600}, "method": {"name": "the phonons' Boltzmann equation with three-phonon, four-phonon and isotope scattering, and wave-like tunnelling between branches, on forces from r²SCAN", "program": "Our DFT code, phono3py 4.13 and FourPhonon 1.3, with our own scripts for the force constants", "known_error": "In our test of r²SCAN near 300 K on 44 crystals that are bonded in three dimensions, it lay typically 13% above single crystals' measured values and 50% above polycrystals', and one in ten was off by a factor of 2."}, "notes": ["The conductivity is a mean over directions, for the perfect lattice as it is at 0 K, whether or not that survives to this temperature.", "The force constants were fitted to the forces in 78 randomly displaced supercells, without the long-range forces of Born charges, for which the crystal's gap in r²SCAN is too narrow.", "The strongest bonds set the cubic forces' share, which says little of a loosely held atom.", "The carriers' medians are weighted by the heat that each mode carries, and that of the free path needn't be the product of the other two. These medians follow whichever modes still carry the heat, so more scattering can raise them.", "Branches are counted from the lowest at each wavevector.", "The phonons' mesh has 4,913 wavevectors, and a listed mode's share of the heat is that of all its equivalent wavevectors together. The modes nearest Γ also stand for the longer waves that the mesh misses, so their shares, and those of the lowest frequencies, depend on the mesh.", "Tunnelling between branches is in the conductivity, and is left out of the shares of the heat and of the medians.", "The grains' walls are taken to scatter every phonon.", "The 4f levels of Er, which scatter phonons and hold heat in a real crystal, are left out.", "Wavevectors q are in the reciprocal axes of the conventional cell.", "Our tests of these vibrations against measurement had no crystal with a partly filled 4f shell in the core.", "The values leave out spin–orbit coupling.", "The remaining notes are on the crystal's structure and ground state.", "Er is calculated as trivalent, with its 4f electrons held in the core, so their moment and levels are left out. Its PAW file is pslibrary's, regenerated with an added f projector that was set by agreement with VASP.", "In an intermetallic compound, boride, carbide or silicide of a transition metal, the gap in r²SCAN can be too wide as well as too narrow.", "With spin–orbit coupling a gap in r²SCAN is usually too narrow, so it needn't be nearer the real one than the gap without.", "The ground state's values with spin–orbit coupling are our DFT code's without it, plus the changes that VASP finds in r²SCAN, since our DFT code can't add it with our PAW files that hold 4f electrons in the core."], "values": {"conductivity_W_per_m_K": 3.5, "isotopically_pure_conductivity_W_per_m_K": 3.6, "conductivity_in_100_nm_grains_W_per_m_K": 2.4, "frequency_below_which_heat_is_carried_in_100_nm_grains_cm-1": {"50%": 57, "90%": 121}, "percent_of_heat_by_the_lowest_three_branches_in_100_nm_grains": 73, "lattice_thermal_diffusivity_mm2_per_s": 2.1, "isochoric_heat_capacity_MJ_per_m3_K": 1.69, "heat_carriers": {"median_free_path_nm": 24, "median_speed_km_per_s": 1.9, "median_lifetime_ps": 12, "percent_of_heat_capacity_that_carries_half_the_heat": 1.5}, "frequency_below_which_heat_is_carried_cm-1": {"50%": 45, "90%": 114}, "percent_of_heat_by_frequency_cm-1": {"0 to 20": 22, "20 to 40": 23, "40 to 60": 21, "60 to 80": 13, "80 to 100": 3, "100 to 120": 10, "120 to 140": 5, "over 140": 2}, "percent_of_heat_by_branch": {"1": 27, "2": 23, "3": 31, "4": 6, "5": 4, "6": 6, "7 to 9": 2}, "modes_that_carry_the_most_heat": [{"branch": 1, "at": "q = (1/17, 1/17, 1/17)", "equivalent_wavevectors": 8, "frequency_cm-1": 10, "speed_km_per_s": 2.0, "lifetime_ps": 230, "percent_of_heat": 4.3}, {"branch": 2, "at": "q = (1/17, 1/17, 1/17)", "equivalent_wavevectors": 8, "frequency_cm-1": 10, "speed_km_per_s": 2.0, "lifetime_ps": 230, "percent_of_heat": 4.3}, {"branch": 3, "at": "q = (2/17, 0, 0)", "equivalent_wavevectors": 6, "frequency_cm-1": 21, "speed_km_per_s": 3.6, "lifetime_ps": 94, "percent_of_heat": 4.1}, {"branch": 3, "at": "q = (1/17, 1/17, 1/17)", "equivalent_wavevectors": 8, "frequency_cm-1": 20, "speed_km_per_s": 3.8, "lifetime_ps": 56, "percent_of_heat": 3.9}, {"branch": 3, "at": "q = (3/17, 1/17, 1/17)", "equivalent_wavevectors": 24, "frequency_cm-1": 36, "speed_km_per_s": 3.5, "lifetime_ps": 25, "percent_of_heat": 3.2}, {"branch": 1, "at": "q = (2/17, 2/17, 0)", "equivalent_wavevectors": 12, "frequency_cm-1": 16, "speed_km_per_s": 1.9, "lifetime_ps": 120, "percent_of_heat": 2.3}, {"branch": 2, "at": "q = (2/17, 0, 0)", "equivalent_wavevectors": 6, "frequency_cm-1": 13, "speed_km_per_s": 2.1, "lifetime_ps": 150, "percent_of_heat": 2.3}, {"branch": 1, "at": "q = (2/17, 0, 0)", "equivalent_wavevectors": 6, "frequency_cm-1": 13, "speed_km_per_s": 2.1, "lifetime_ps": 150, "percent_of_heat": 2.3}], "heat_capacity_weighted_anharmonic_linewidth_percent_of_frequency": 1.6, "cubic_forces_at_classical_thermal_displacements_percent_of_harmonic": 23, "four_phonon_percent_of_heat_carrying_phonons_scattering": 12, "tunnelling_percent_of_conductivity": 2}, "structure": {"cell": {"a": 6.639}, "sites": [["Er", "4a", 0, 0, 0], ["Au", "4c", 0.25, 0.25, 0.25], ["Sn", "4b", 0.5, 0.5, 0.5]], "relaxed_in": "r²SCAN", "starting_structure": "a measured one from the Crystallography Open Database"}, "ground_state": {"method": "r²SCAN", "program": "our DFT code", "energy_above_hull_meV_per_atom": 0, "magnetic_order_without_4f_moments": "none"}, "notes_on_the_results": {"notes": ["The conductivity would be 15% higher without four-phonon scattering, and unchanged in the relaxation-time approximation.", "Our own correction for the longest sound waves, which phono3py's mesh samples poorly, gives 10% of the conductivity.", "By the fitted force constants, the lowest optical mode at Γ is 131 cm⁻¹, with 52% of its kinetic energy on Er and 48% on Au; and the lowest mode of the waves that double the cell, at L, is 57 cm⁻¹, moving the atoms mostly across the wavevector, with 59% of its kinetic energy on Au, 30% on Er and 11% on Sn. A mode can be low because its atoms are heavy, so these shares needn't show which atom is held most loosely.", "A separate calculation of its harmonic spectrum, by frozen waves, found no imaginary mode at its own wavevectors."]}, "run_times": {"this_property": ["Drawing of randomly displaced supercells: 1 s on 4 vCPUs (AMD EPYC).", "Our DFT code, r²SCAN single point, 76 runs: from 11 s (18 atoms, 48 k-points) to 54 s (30 atoms, 80 k-points) on 16 vCPUs (AMD EPYC), summing to 29 min.", "Our DFT code, r²SCAN single point, 6 runs (18 atoms, 36 k-points): 29 to 36 s each on 4 vCPUs (AMD EPYC), summing to 3.3 min.", "phono3py and FourPhonon, phonon Boltzmann transport with three-phonon scattering and randomly sampled four-phonon processes, after a fit of force constants to given forces (3 atoms, 4,913 three-phonon q-points): 97 s on 16 vCPUs (AMD EPYC).", "Together these used 8.3 vCPU-hours."]}}